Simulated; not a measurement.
{"formula": "Zr2Pt3Au3", "space_group": "R32", "property": "relaxed structure and formation energy", "method": {"name": "r²SCAN", "program": "dft", "known_error": "On alloys and other crystals with few anions or none in our tests, it missed measured formation enthalpies by 0.05 eV per atom and volumes by 1.5% on average. Its competing phases and elements may have used any of our builds. Put on one zero, their energies agreed within 0.13 meV per atom in nine of ten, but about one magnetic run in fifty ended in another state."}, "notes": ["A learned potential took the relaxation's first steps, and DFT finished it. No distortion of lower symmetry was looked for, except any that an order of spins or orbitals brings, so the crystal may be unstable against one.", "The values with spin–orbit coupling rest on a further run, with no atom moved. All the others leave it out.", "The hull is built from a list of measured and predicted phases of these elements, in the same method. Most of those were relaxed by a learned potential and then loosely by DFT, which in a few left the potential's cell as it was.", "In our tests the cohesive energies of 22 transition metals missed by 0.4 eV per atom on average, and a compound carries its elements' errors in proportion.", "The states at the Fermi level are averaged over about 0.1 eV.", "The formation energy is relative to ω-Zr (lower in r²SCAN than its usual form), fcc Pt and fcc Au.", "Our list of phases has no other structure of this formula, so none was compared."], "structure": {"cell": {"a": 7.702, "c": 8.255}, "sites": [["Zr", "6c", 0, 0, 0.2205], ["Pt", "9d", 0.2941, 0, 0], ["Au", "9e", 0.7476, 0, 0.5]], "relaxed_in": "r²SCAN", "before_relaxation": {"source": "a calculated one from the Alexandria database", "space_group": "R32", "cell": {"a": 7.761, "c": 8.328}, "sites": [["Zr", "6c", 0, 0, 0.2208], ["Pt", "9d", 0.2937, 0, 0], ["Au", "9e", 0.7469, 0, 0.5]]}}, "values": {"formation_energy_eV_per_atom": -0.781, "energy_above_hull_meV_per_atom": 60, "cohesive_energy_eV_per_atom": 5.62, "band_gap_eV": 0.0, "states_at_fermi_level_per_eV_per_atom": 0.41, "unenhanced_sommerfeld_coefficient_mJ_per_K2_per_mol_of_atoms": 0.98, "density_g_per_cm3": 15.96, "volume_Å3_per_atom": 17.67, "magnetic_order": "none", "formation_energy_with_spin_orbit_eV_per_atom": -0.775, "band_gap_with_spin_orbit_eV": 0.0, "states_at_fermi_level_with_spin_orbit_per_eV_per_atom": 0.4, "dimensions_of_bonding": 3, "is_polar": false, "nearest_neighbours_Å": {"Pt–Au": 2.64, "Zr–Pt": 2.89}, "neighbours": {"Zr": "6 Pt (3 at 2.89 and 3 at 2.91 Å), 6 Au (3 at 2.96 and 3 at 3.02 Å) and 1 Zr at 3.64 Å", "Pt": "6 Au (2 at 2.64, 2 at 2.95 and 2 at 3.35 Å), 2 Pt at 2.80 Å and 4 Zr (2 at 2.89 and 2 at 2.91 Å)", "Au": "6 Pt (2 at 2.64, 2 at 2.95 and 2 at 3.35 Å), 4 Au (2 at 2.96 and 2 at 3.37 Å) and 4 Zr (2 at 2.96 and 2 at 3.02 Å)"}, "lowest_mixture_of_other_formulas": [{"formula": "ZrPt3", "space_group": "P6_3/mmc", "share_of_atoms": 0.4, "formation_energy_eV_per_atom": -1.119, "structure_is_from": "the Materials Project"}, {"formula": "ZrAu4", "space_group": "Pnma", "share_of_atoms": 0.375, "formation_energy_eV_per_atom": -0.464, "structure_is_from": "the Materials Project"}, {"formula": "ZrPtAu", "space_group": "Cmcm", "share_of_atoms": 0.225, "formation_energy_eV_per_atom": -0.975, "structure_is_from": "Alexandria"}], "energy_above_that_mixture_meV_per_atom": 60}, "notes_on_the_results": {"notes": ["No lower state came from starting with parallel or opposed spins."]}, "run_times": {"relaxation_and_ground_state": ["The learned potential PET-MAD, first guess at the structure, which DFT may not use (8 atoms): 10 s on 4 vCPUs (AMD EPYC).", "r²SCAN single point, 10 runs: from 10 s (8 atoms, 250 k-points, light settings) to 43 s (16 atoms, 5×5×5 k-mesh, spin-polarised, light settings) on 4 vCPUs (AMD EPYC), summing to 3.6 min.", "r²SCAN single point, 2 runs (16 atoms, 250 k-points, spin-polarised, light settings): 37 to 60 s each on 16 vCPUs.", "r²SCAN relaxation (8 atoms, 7×7×7 k-mesh, 6 steps): 11 s on 16 vCPUs (AMD EPYC).", "r²SCAN single point with band energies (8 atoms, 320 k-points, bands at 168 k-points): 14 s on 16 vCPUs (AMD EPYC).", "r²SCAN single point with density of states (8 atoms, 128 k-points, 1,024-point k-mesh for the density of states): 16 s on 4 vCPUs (Intel Xeon).", "r²SCAN+SOC single point with density of states (8 atoms, 128 k-points, 1,024-point k-mesh for the density of states): 30 s on 16 vCPUs (AMD EPYC).", "Together these used 57 vCPU-minutes."]}}